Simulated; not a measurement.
{"material": "amorphous SiO₂/largely crystalline HfO₂ with an oxide layer of 75% Ga and 25% Be", "family": "dipole layers between amorphous silica and largely crystalline hafnia", "design": {"dopant": "Be", "codopant": "Ga", "share": 75}, "added_cations_1e14_per_cm2": {"Be": 1.81, "Ga": 5.44}, "method": "Learned potentials made this structure. NEP89 quenched the two films, and PET-MAD relaxed them, and then, with every mass set to 25 u, melted the middle of the stack at 5000 K, held it at 3200 K for 4.5 ps, cooled it to 1400 K in 9 ps and then to 100 K, and relaxed it. r²SCAN at 500 eV (PAW, Γ point, dipole correction) then relaxed it for up to 12 steps, towards 0.12 eV/Å. Atoms tagged 0 stayed where the potentials put them, and those tagged 2 moved as one body. The undoped stacks' and crystalline oxides' values were calculated beforehand in the DFT code, with the same PAW files. A threshold shift is the vacuum step of a blank, which is the same stack with a layer of HfO₂, less this stack's.", "check_against_measurements": "This method missed its check: for six elements, differences between mean shifts were 0.32 V off, where 0.25 was allowed and predicting no change gives 0.44. That supports a large change's direction, and not its size. The other quantities are unchecked. No measured shift was compared for Be. No measured shift was compared for Ga.", "limits": "There is no silicon channel, gate metal or fixed charge, and the layer was put at the interface by hand. The potentials have no explicit long-range electrostatics. PET-MAD's energies favour large dipoles more than r²SCAN's do, so it probably exaggerates differences between layers. The slab's free faces can set its gap. The melt's height is fixed by an assumed volume for each oxide, which the added thickness mostly repeats.", "note": "This is one small glass. Its step scatters from glass to glass by 0.6 to 1.2 V, depending on the layer, so only the mean of many is a prediction. A state's shares are as the DFT code divides it among the atoms, and another division would give other shares.", "zero_of_the_shifts": "The blank only adds HfO₂ to HfO₂, which should shift nothing, yet its vacuum step lies 0.26 ± 0.05 V from that of the stack with no layer, for an unknown cause. So the zero of these shifts is unsure by about that much, and those from the blank were mostly more negative than the measured ones.", "threshold_shift_of_all_cells_V": {"mean": 0.163, "standard_error": 0.08, "cells": 128, "mean_from_the_stack_with_no_layer": 0.428}, "r2SCAN": {"vacuum_step_hafnia_less_silica_eV": -2.493, "slab_gap_eV": 3.7, "highest_filled_state_shares": {"O": 0.93, "Si": 0.02, "Hf": 0.01, "Ga": 0.05, "Be": 0.0}, "lowest_empty_state_shares": {"O": 0.39, "Si": 0.0, "Hf": 0.61, "Ga": 0.0, "Be": 0.0}, "threshold_shift_V": 0.849, "largest_force_left_eV_per_angstrom": 0.111, "dopants": {"Be": {"effective_coordination_number": 3.47, "oxygen_bond_angstrom": 1.601, "share_of_its_oxygens_on_Si": 0.17, "share_of_its_oxygens_on_Hf": 0.67}, "Ga": {"effective_coordination_number": 3.9, "oxygen_bond_angstrom": 1.858, "share_of_its_oxygens_on_Si": 0.47, "share_of_its_oxygens_on_Hf": 0.35}}, "Si_O_Si_bridges": 43, "oxygens_on_one_Si": 10, "O_O_bonds": 0}, "structure_from_the_learned_potentials": {"cell_angstrom": [10.5, 10.5, 28.0], "elements": "O O O O O O Si Si Si O O O Si O Si Si Si Si O O O O O Si O O O Si O O Si O O O Si O O O Si O O Si O O O O O Si Si O Si O O O O O Si O O Si O Si O Si Si Si O O Si O O O O Hf Hf O Hf Hf O O Hf O O O Hf O O O O O O O Hf O Hf O O O O O Hf Hf O O O Hf Hf Hf O Hf O Hf O O O Hf O Hf O O O O O Hf O O O O O Hf O O Hf O Hf O O O Hf O O Hf Hf O Ga O Ga O O O O O O Ga Ga Ga O Be Ga O O Be O", "tags": "1100110000001101000110000111010110110110110000010000101110000101010101111222211212222121212221212122212221121111211212122121111222121111111122121111111111111111111", "positions_angstrom": [[2.398, 6.091, 12.567], [3.74, 5.268, 10.524], [2.245, 6.961, 5.859], [9.739, 0.756, 5.072], [0.621, 1.358, 10.868], [6.577, 10.332, 10.36], [4.377, 3.445, 6.64], [8.325, 4.834, 6.421], [2.793, 5.748, 6.787], [3.972, 4.904, 6.008], [1.731, 2.239, 8.71], [9.006, 8.667, 5.4], [3.738, 0.062, 14.729], [4.749, 9.305, 12.082], [6.05, 4.673, 8.648], [6.715, 0.728, 11.722], [5.438, 9.182, 6.476], [8.047, 7.608, 6.197], [8.058, 1.578, 6.843], [3.008, 2.227, 11.08], [3.71, 7.875, 10.229], [2.16, 9.079, 7.61], [0.265, 2.458, 6.649], [9.608, 6.411, 8.432], [4.755, 3.789, 8.201], [6.716, 3.961, 9.931], [4.988, 6.211, 12.653], [0.662, 10.249, 11.161], [3.973, 8.956, 5.801], [10.295, 5.105, 12.6], [6.451, 1.424, 6.721], [7.774, 1.888, 11.308], [3.993, 3.796, 12.792], [10.213, 9.863, 7.279], [10.317, 4.817, 10.963], [1.171, 4.035, 10.556], [1.187, 9.284, 5.202], [5.653, 6.181, 9.119], [3.965, 2.202, 12.37], [9.506, 5.06, 7.533], [9.813, 6.057, 10.022], [3.69, 5.281, 12.151], [5.422, 9.258, 8.12], [1.712, 4.614, 7.259], [3.032, 2.526, 6.526], [6.487, 8.022, 6.07], [5.645, 2.652, 6.009], [4.098, 6.496, 9.514], [9.346, 2.083, 5.983], [3.34, 6.514, 8.1], [2.411, 8.58, 6.074], [6.914, 4.845, 7.267], [7.331, 0.013, 13.014], [8.411, 7.38, 7.806], [0.407, 9.481, 9.73], [10.126, 10.02, 12.351], [1.624, 2.476, 10.307], [0.404, 7.352, 8.203], [8.251, 6.157, 5.484], [1.647, 2.975, 7.281], [6.047, 0.08, 5.917], [3.616, 9.336, 10.928], [5.942, 1.275, 8.254], [7.671, 3.46, 11.112], [10.173, 9.781, 5.658], [5.507, 10.493, 9.159], [8.738, 3.546, 5.499], [4.041, 10.488, 9.855], [0.667, 8.96, 8.223], [5.42, 1.695, 11.946], [2.172, 9.709, 11.54], [3.513, 1.126, 13.514], [0.083, 4.206, 17.216], [1.963, 4.396, 21.395], [8.96, 4.39, 21.401], [0.212, 0.255, 21.104], [0.217, 6.98, 22.497], [7.148, 8.179, 18.748], [5.436, 9.445, 19.296], [7.214, 5.506, 21.117], [9.111, 0.127, 17.398], [7.214, 0.256, 21.111], [5.466, 5.836, 22.928], [0.196, 2.977, 20.913], [3.713, 1.727, 22.496], [7.238, 4.83, 17.45], [1.962, 0.587, 22.914], [3.552, 6.802, 16.828], [5.46, 3.024, 22.881], [1.948, 9.281, 19.204], [1.972, 8.28, 22.86], [3.73, 8.229, 20.908], [0.208, 1.728, 22.496], [0.216, 9.196, 17.153], [3.721, 6.982, 22.496], [0.482, 1.185, 17.899], [8.967, 8.277, 22.874], [8.79, 6.95, 18.656], [1.967, 5.84, 22.92], [1.955, 3.027, 22.863], [5.467, 9.642, 21.392], [0.19, 7.856, 18.764], [8.963, 0.582, 22.921], [3.716, 0.256, 21.102], [5.471, 8.278, 22.871], [7.223, 3.324, 18.792], [5.308, 0.2, 17.573], [5.466, 4.391, 21.404], [1.67, 5.185, 15.192], [3.858, 3.01, 18.786], [1.935, 3.782, 19.139], [5.333, 5.604, 16.947], [5.458, 0.582, 22.919], [3.375, 1.176, 18.144], [1.975, 6.701, 18.932], [7.211, 1.728, 22.503], [9.054, 9.474, 19.187], [8.962, 9.641, 21.394], [3.811, 9.186, 17.286], [8.97, 5.834, 22.925], [3.721, 2.978, 20.915], [9.26, 10.231, 15.331], [3.718, 5.504, 21.112], [1.978, 10.412, 17.423], [7.196, 9.865, 17.444], [5.425, 4.24, 19.329], [8.599, 1.962, 18.074], [8.954, 3.025, 22.879], [7.209, 2.975, 20.918], [1.965, 9.646, 21.388], [0.312, 6.713, 17.043], [0.213, 5.503, 21.111], [3.665, 7.831, 18.838], [5.765, 1.976, 18.318], [0.041, 2.97, 18.74], [9.006, 4.171, 19.359], [4.142, 8.877, 14.631], [8.477, 7.543, 16.033], [1.913, 5.38, 17.059], [5.515, 6.906, 18.771], [0.211, 8.227, 20.911], [7.219, 6.982, 22.503], [9.063, 5.641, 16.818], [7.22, 8.226, 20.913], [6.49, 5.522, 13.63], [7.461, 4.287, 12.568], [9.15, 3.913, 13.644], [5.722, 5.03, 15.166], [6.827, 7.406, 13.855], [4.951, 0.588, 15.676], [0.479, 7.771, 14.158], [3.75, 4.257, 17.234], [8.741, 5.052, 14.978], [5.185, 8.052, 13.257], [1.068, 6.135, 13.766], [9.071, 0.478, 13.516], [5.878, 7.616, 16.318], [4.312, 8.114, 16.107], [9.99, 8.478, 15.404], [9.184, 3.728, 10.704], [2.314, 0.054, 15.505], [7.094, 7.653, 15.363], [9.466, 2.211, 13.877]]}, "structure_after_r2SCAN": {"cell_angstrom": [10.5, 10.5, 28.0], "elements": "O O O O O O Si Si Si O O O Si O Si Si Si Si O O O O O Si O O O Si O O Si O O O Si O O O Si O O Si O O O O O Si Si O Si O O O O O Si O O Si O Si O Si Si Si O O Si O O O O Hf Hf O Hf Hf O O Hf O O O Hf O O O O O O O Hf O Hf O O O O O Hf Hf O O O Hf Hf Hf O Hf O Hf O O O Hf O Hf O O O O O Hf O O O O O Hf O O Hf O Hf O O O Hf O O Hf Hf O Ga O Ga O O O O O O Ga Ga Ga O Be Ga O O Be O", "tags": "1100110000001101000110000111010110110110110000010000101110000101010101111222211212222121212221212122212221121111211212122121111222121111111122121111111111111111111", "positions_angstrom": [[2.507, 6.125, 12.642], [3.686, 5.242, 10.509], [2.245, 6.961, 5.859], [9.739, 0.756, 5.072], [0.651, 1.37, 10.9], [6.544, 10.304, 10.348], [4.377, 3.445, 6.64], [8.325, 4.834, 6.421], [2.793, 5.748, 6.787], [3.972, 4.904, 6.008], [1.731, 2.239, 8.71], [9.006, 8.667, 5.4], [3.59, -0.068, 14.527], [4.726, 9.316, 12.066], [6.05, 4.673, 8.648], [6.687, 0.709, 11.693], [5.438, 9.182, 6.476], [8.047, 7.608, 6.197], [8.058, 1.578, 6.843], [3.052, 2.253, 10.988], [3.701, 7.856, 10.236], [2.16, 9.079, 7.61], [0.265, 2.458, 6.649], [9.608, 6.411, 8.432], [4.755, 3.789, 8.201], [6.705, 3.906, 9.894], [5.088, 6.136, 12.535], [0.661, 10.254, 11.147], [3.973, 8.956, 5.801], [10.261, 5.056, 12.54], [6.451, 1.424, 6.721], [7.785, 1.834, 11.268], [3.956, 3.76, 12.783], [10.213, 9.863, 7.279], [10.288, 4.778, 10.903], [1.167, 4.035, 10.537], [1.187, 9.284, 5.202], [5.649, 6.165, 9.162], [3.944, 2.186, 12.313], [9.506, 5.06, 7.533], [9.787, 6.048, 10.016], [3.733, 5.25, 12.136], [5.422, 9.258, 8.12], [1.712, 4.614, 7.259], [3.032, 2.526, 6.526], [6.487, 8.022, 6.07], [5.645, 2.652, 6.009], [4.084, 6.474, 9.518], [9.346, 2.083, 5.983], [3.34, 6.514, 8.1], [2.411, 8.58, 6.074], [6.914, 4.845, 7.267], [7.29, 0.01, 12.996], [8.411, 7.38, 7.806], [0.402, 9.499, 9.719], [10.101, 10.025, 12.32], [1.634, 2.482, 10.29], [0.404, 7.352, 8.203], [8.251, 6.157, 5.484], [1.647, 2.975, 7.281], [6.047, 0.08, 5.917], [3.599, 9.33, 10.902], [5.942, 1.275, 8.254], [7.673, 3.404, 11.049], [10.173, 9.781, 5.658], [5.486, 10.495, 9.143], [8.738, 3.546, 5.499], [4.014, 10.486, 9.833], [0.667, 8.96, 8.223], [5.417, 1.697, 11.932], [2.156, 9.685, 11.528], [3.407, 1.068, 13.372], [-0.175, 4.102, 16.994], [1.744, 4.285, 21.17], [8.741, 4.279, 21.176], [-0.008, 0.144, 20.878], [-0.003, 6.868, 22.271], [6.895, 8.058, 18.43], [5.224, 9.327, 19.068], [6.995, 5.394, 20.891], [8.925, 0.036, 17.215], [6.995, 0.145, 20.885], [5.246, 5.725, 22.702], [-0.024, 2.865, 20.687], [3.493, 1.616, 22.271], [7.043, 4.724, 17.26], [1.742, 0.476, 22.688], [3.37, 6.695, 16.652], [5.24, 2.913, 22.655], [1.738, 9.185, 18.999], [1.752, 8.168, 22.634], [3.511, 8.118, 20.683], [-0.012, 1.617, 22.27], [0.054, 9.082, 16.96], [3.502, 6.871, 22.27], [0.284, 1.085, 17.692], [8.747, 8.166, 22.648], [8.568, 6.826, 18.478], [1.748, 5.729, 22.694], [1.735, 2.915, 22.637], [5.247, 9.53, 21.166], [-0.026, 7.761, 18.568], [8.743, 0.47, 22.696], [3.496, 0.145, 20.876], [5.252, 8.167, 22.646], [7.016, 3.21, 18.58], [5.104, 0.104, 17.374], [5.246, 4.28, 21.179], [1.447, 5.042, 15.054], [3.644, 2.889, 18.565], [1.71, 3.697, 18.89], [5.109, 5.475, 16.842], [5.238, 0.47, 22.694], [3.168, 1.064, 17.938], [1.768, 6.594, 18.756], [6.991, 1.617, 22.278], [8.864, 9.354, 18.963], [8.742, 9.53, 21.169], [3.587, 9.087, 17.092], [8.75, 5.723, 22.7], [3.501, 2.866, 20.69], [9.128, 10.174, 15.189], [3.499, 5.392, 20.886], [1.778, 10.309, 17.195], [6.999, 9.839, 17.251], [5.205, 4.14, 19.091], [8.405, 1.866, 17.892], [8.734, 2.914, 22.654], [6.989, 2.863, 20.693], [1.745, 9.534, 21.163], [0.116, 6.598, 16.881], [-0.007, 5.391, 20.885], [3.443, 7.729, 18.639], [5.541, 1.894, 18.091], [-0.188, 2.861, 18.512], [8.791, 4.076, 19.142], [3.997, 8.735, 14.496], [8.316, 7.546, 15.982], [1.701, 5.248, 16.914], [5.273, 6.774, 18.653], [-0.009, 8.116, 20.685], [6.999, 6.87, 22.277], [8.852, 5.576, 16.683], [7.001, 8.115, 20.688], [6.613, 5.514, 13.661], [7.454, 4.222, 12.493], [9.082, 3.89, 13.558], [5.53, 5.079, 15.045], [6.742, 7.439, 13.852], [4.795, 0.462, 15.484], [0.323, 7.678, 14.018], [3.537, 4.128, 17.021], [8.409, 5.1, 14.765], [5.114, 7.948, 13.134], [1.03, 6.091, 13.644], [9.023, 0.5, 13.43], [5.761, 7.613, 16.355], [4.132, 8.025, 15.966], [9.821, 8.414, 15.227], [9.181, 3.678, 10.611], [2.152, -0.063, 15.285], [6.931, 7.708, 15.338], [9.416, 2.211, 13.911]]}, "run_times": ["melt and quench of 2 cells with the learned potential PET-MAD, 64 runs (163 atoms): 2,956 to 6,486 s each on 4 vCPUs (AMD EPYC).", "r²SCAN relaxation, 128 runs (163 atoms): 114 to 1,093 s each on 16 vCPUs (AMD EPYC, Intel Xeon).", "HSE06 single point, 4 runs (163 atoms): 380 to 1,127 s each on 16 vCPUs (AMD EPYC, Intel Xeon)."]}